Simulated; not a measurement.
{"formula": "SmCrO3", "space_group": "Pnma", "property": "relaxed structure and ground state", "method": {"name": "optB86b-vdW", "program": "VASP 6.6.1", "in_general": "The crystal is relaxed with density functional theory in VASP, a plane-wave PAW code, using optB86b-vdW, a nonlocal van der Waals functional, with spin. DFT starts from a learned potential's guess (PET-MAD or PET-OMat) where that lies near the starting structure, and from the starting structure too where the guess goes far. A few collinear magnetic orders are tried wherever a moment survives, and the relaxation keeps the starting symmetry unless such an order lowers it. All this is at 0 K, for perfectly ordered crystals, without zero-point energy, spin–orbit coupling or a Hubbard U. VASP gives the energies, forces and stresses, and our own optimiser moves the atoms and the cell, with the stress corrected for the finite cutoff.", "caveats": ["Sm's empty 4f level may really lie below the conduction band, and narrow the gap.", "Holding 4f in the core can leave false steps in formation energy against La and Lu, which keep it in the valence. We haven't measured them in optB86b-vdW. A frozen 4f shell overstates the lanthanides' contraction. In our r²SCAN tests against measured cells, insulators' volumes were typically 2% too large with Pr or Nd and 1 to 2% too small with Dy to Tm, against 0.5% too large with Y, La or Lu.", "This functional's exchange is a GGA's, which makes a magnetic insulator's gap far too narrow, or closes it. In our test rev-vdW-DF2 gave NiCl₂ 1.0 eV, where HSE06 gave 4.2.", "Our PAW files hold the 4f electrons of Sm in the core, as those of a trivalent ion, so its 4f moments and levels are left out unless a method treats that shell by name."]}, "notes": ["Sm is calculated as trivalent, with its 4f electrons held in the core, so their moment and levels are left out.", "This functional's exchange is a GGA's, which makes a magnetic insulator's gap far too narrow, or closes it. In our test rev-vdW-DF2 gave NiCl₂ 1.0 eV, where HSE06 gave 4.2."], "values": {"volume_Å3_per_atom": 11.24, "density_g_per_cm3": 7.4, "formation_energy_eV_per_atom": -2.973, "band_gap_eV": 1.46, "least_direct_gap_eV": 1.48, "magnetic_order_without_4f_moments": "antiferromagnetic", "net_spin_moment_without_4f_moments_μB_per_formula_unit": 0.0, "largest_atomic_spin_moment_without_4f_moments_μB": 2.23}, "structure": {"cell": {"a": 5.531, "b": 7.626, "c": 5.329}, "sites": [["Sm", "4c", 0.0584, 0.25, 0.486], ["Cr", "4a", 0, 0, 0], ["O", "4c", 0.4778, 0.25, 0.588], ["O", "8d", 0.2049, 0.5461, 0.7017]], "relaxed_in": "optB86b-vdW", "starting_structure": "a calculated one from the Materials Project", "before_relaxation": {"space_group": "Pnma", "cell": {"a": 5.547, "b": 7.654, "c": 5.352}, "sites": [["Sm", "4c", 0.058, 0.25, 0.4856], ["Cr", "4a", 0, 0, 0], ["O", "4c", 0.474, 0.25, 0.5926], ["O", "8d", 0.2038, 0.5486, 0.7014]]}}, "notes_on_the_results": {"notes": ["Relaxed SmCrO₃: space group Pnma, 20 atoms in the primitive cell, 11.24 Å³ per atom, 7.40 g/cm³", "Neighbours: Sm has 8 O at 2.31 to 2.66 Å [1 more O at 3.09 Å]. Cr has 6 O (2 at 1.97, 2 at 1.98 and 2 at 1.99 Å) [CrO₆ octahedron]. O1 has 2 Cr at 1.97 Å (151° apart) and 2 Sm at 2.31 and 2.38 Å. O2 has 2 Cr at 1.98 and 1.99 Å (151° apart) and 3 Sm (1 at 2.35, 1 at 2.54 and 1 at 2.66 Å). The shortest Sm–Cr distance is 3.10 Å, Sm–Sm 3.74 Å and Cr–Cr 3.81 Å.", "Formation energy: −2.973 eV per atom, from rhombohedral Sm (space group R-3m), antiferromagnetic bcc Cr (space group Im-3m) and O₂ molecules.", "Holding 4f in the core can leave false steps in formation energy against La and Lu, which keep it in the valence. We haven't measured them in optB86b-vdW. A frozen 4f shell overstates the lanthanides' contraction. In our r²SCAN tests against measured cells, insulators' volumes were typically 2% too large with Pr or Nd and 1 to 2% too small with Dy to Tm, against 0.5% too large with Y, La or Lu. Sm's empty 4f level may really lie below the conduction band, and narrow the gap.", "Magnetism: antiferromagnetic, with no net moment. Spins are opposed in all of the Cr–Cr pairs at 3.81 Å and in all at 3.84 Å. The spins form alternating (110) layers, 2.2 Å apart. The pairs that O bridges at over 140° are Cr–O–Cr at 3.81 Å (151°) and 3.84 Å (151°), all opposed. The moments within atomic spheres, whose radii are about 0.4 of each atom's shortest bond and so grow with it, are Cr ±2.23 μB. Sm's 4f moment is left out, since its 4f electrons are held in the core.", "This is the lowest state found from 18 collinear starts. On the structure relaxed from parallel spins, rougher runs with fewer k-points give the states these energies in meV per Cr, by the share of Cr–Cr pairs that are opposed: this order (all at 3.82 Å, all at 3.85 Å and none at 5.34 Å), −64; half at 3.82 Å, all at 3.85 Å and none at 5.34 Å, −53; all at 3.82 Å, half at 3.85 Å and all at 5.34 Å, −47; all at 3.82 Å, half at 3.85 Å and none at 5.34 Å, −44; parallel, 0. With each relaxed and with the full k-points, this state lies 70 meV per Cr below parallel spins. The list leaves out further states, from −44 up.", "Band gap (optB86b-vdW): 1.46 eV, indirect, from the zone-boundary point k = (0.5, 0, 0.5) to Γ. The least direct gap is 1.48 eV, at Γ. Here k is in the reciprocal axes of the conventional cell."]}, "run_times": {"this_calculation": ["The learned potential PET-OMat, first guess at the structure, which DFT may not use (20 atoms): 10 s on 4 vCPUs (AMD EPYC).", "VASP, optB86b-vdW single point, 27 runs: from 38 s (20 atoms, 36 k-points, light settings) to 7.9 min (20 atoms, 128 k-points, spin-polarised) on 32 vCPUs, summing to 89 min.", "The learned potential PET-OMat, finite-difference Hessian to precondition DFT's relaxation, 3 runs: from 12 s (20 atoms) to 14 s (40 atoms) on 4 vCPUs (Intel Xeon), summing to 39 s.", "VASP, optB86b-vdW relaxation, 3 runs (spin-polarised): from 3.1 min (20 atoms, 24 k-points, 3 steps) to 15 min (40 atoms, 12 k-points, 4 steps) on 32 vCPUs, summing to 24 min.", "VASP, optB86b-vdW single point with band energies (20 atoms, 96 k-points, bands at 166 k-points, spin-polarised): 13 min on 32 vCPUs (AMD EPYC).", "Together these used 67 vCPU-hours."]}}